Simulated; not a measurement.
{"formula": "In3AlSb4", "space_group": "I-42m", "property": "point defect", "of": {"defect": "Sb on Al's site"}, "method": {"name": "DD-RSH-CAM supercell at one k-point, with the atoms held where r²SCAN+rVV10 left them after a search in PBEsol, and corrected for its size", "program": "Our DFT code for the hybrid's energies, with VASP 6.6.1 for the search and the defect's orbitals, our DFT code for the band gap and the permittivities, and pydefect 0.10.1 for the correction", "known_error": "This sort of defect wasn't checked systematically, but donors' levels deeper than 0.1 eV were 0.4 eV from measured ones on average, and anion vacancies' 0.2 eV. Those checks against measurement, and any on this hybrid's levels in the notes, took its energies from VASP, and weren't repeated with our DFT code's, which are used here."}, "notes": ["Charges from +2 to −4 were calculated, in a supercell of 48 atoms whose images lie 12.0 Å apart. There, at one mean-value k-point, away from Γ, VASP relaxed 29 defect structures with PBEsol, and then, with r²SCAN+rVV10, the best at each charge that the defect held. A relaxation stops, often at its first step in the second functional, once it is predicted to gain under 4 meV more in the first or 8 meV in the second, and that gain is counted. One that runs out of steps may have up to 50 meV left. The size correction (after Kumagai and Oba) uses a static permittivity of 15.1 to 15.2 by axis.", "Only the nearest neighbours are listed, so longer bonds may be left out.", "The remaining notes are on the crystal's structure and ground state.", "Without spin–orbit coupling, a narrow gap in r²SCAN+rVV10 of a compound of Sb, Te, Hg or Tl can be too wide as well as too narrow.", "With spin–orbit coupling a gap in r²SCAN+rVV10 is usually too narrow, so it needn't be nearer the real one than the gap without."], "caution": "Some of these results are doubtful; see the notes after them.", "values": {"host_band_gap_eV": 0.91, "stable_charges": [2, 1, 0], "transition_levels": [{"charges": "+2/+1", "above_valence_band_eV": 0.46, "below_conduction_band_eV": 0.45}, {"charges": "+1/0", "above_valence_band_eV": 0.7, "below_conduction_band_eV": 0.21}]}, "structure": {"cell": {"a": 6.425, "c": 12.845}, "sites": [["In", "2a", 0, 0, 0], ["In", "4d", 0, 0.5, 0.25], ["Al", "2b", 0, 0, 0.5], ["Sb", "8i", 0.2395, 0.2395, 0.3792]], "relaxed_in": "r²SCAN+rVV10", "starting_structure": "a guess, made by putting other elements into another crystal's structure, and relaxing or resizing it with learned potentials"}, "ground_state": {"method": "r²SCAN+rVV10", "program": "our DFT code", "energy_above_hull_meV_per_atom": 1, "magnetic_order": "none"}, "notes_on_the_results": {"notes": ["VASP then ran DD-RSH-CAM on four of the defect's structures and on the perfect cell, with the atoms held. Those are the states that were stable in r²SCAN or might become so, and the hybrid hasn't tested any other charge. The valence-band top is the perfect cell's highest level, moved by r²SCAN's step from its k-point to the true top, and the gap of 0.9 eV is DD-RSH-CAM's by our DFT code. These values leave out spin–orbit coupling, which narrows the ground state's gap by 0.22 eV. DD-RSH-CAM's share of exact exchange falls from 100% at short range to 8% at long range, which is the inverse of the crystal's electronic permittivity, and is half way between at 0.4 Å. Our DFT code then ran each of VASP's DD-RSH-CAM supercells again, with its own PAW files, starting from VASP's spins, and sought no other spin. The hybrid's energies and forces, the potentials for its size corrections and the perfect cell's levels are all our DFT code's. VASP's runs give only the shapes and heights of the defect's orbitals, which decide whether a state counts, and the atoms' shares of the spin.", "As the Fermi level rises through the gap, the defect's charge goes from +2 to +1, then 0. (+2/+1) lies 0.46 eV above the valence-band top and 0.45 eV below the conduction-band bottom. (+1/0) lies 0.70 eV above the valence-band top and 0.21 eV below the conduction-band bottom. No negative state was found to be stable in the gap (though the crossing (0/−1) lies only 0.49 eV inside the conduction band).", "Counting from the valence-band top, the study from r²SCAN+rVV10's energies, in HSE06's gap of 0.8 eV, has (+2/+1) at 0.34 eV; (+1/0) at 0.67 eV. That puts (+2/+1) 0.49 eV and (+1/0) 0.16 eV below HSE06's conduction-band bottom.", "At a charge of +2, it has 4 Sb at 2.85 Å, where Al had 4 Sb at 2.67 Å. At a charge of +1, with one unpaired electron and 79% of the atoms' spin on five Sb, it has 4 Sb at 2.89 Å, where Al had 4 Sb at 2.67 Å. At a charge of 0, it has 3 Sb at 2.83 Å, where Al had 4 Sb at 2.67 Å (of which 1 Sb is now 3.95 Å away), and lies 1.7 Å off the site.", "The charge +1 is stable by only 0.12 eV, which is within this method's error, so it may not be stable at all."]}, "run_times": {"this_property": ["Our DFT code, r²SCAN DFPT permittivity and Born charges with their ground state (8 atoms, 147 k-points, further k-points of its own for the field's response): 44 s on 16 vCPUs (AMD EPYC).", "Our DFT code, RPA@r²SCAN dielectric matrix at one q-point with its ground state (8 atoms, 4 k-points, 1,106 empty bands, 150 eV screening cutoff): 33 s on 16 vCPUs (AMD EPYC).", "Our DFT code, DD-RSH-CAM single point (8 atoms, 75 k-points): 65 s on 16 vCPUs (AMD EPYC).", "Our DFT code, DD-RSH-CAM's screened stand-in single point with band energies (8 atoms, 75 k-points, bands at 1 k-point): 87 s on 16 vCPUs (AMD EPYC).", "Our DFT code, r²SCAN single point, 2 runs (8 atoms): 7 s (32 k-points) and 11 s (147 k-points) on 4 vCPUs (AMD EPYC).", "Our DFT code, r²SCAN single point with band energies, 3 runs (8 atoms): from 11 s (5×5×5 k-mesh, bands at 3 k-points) to 20 s (5×5×5 k-mesh, bands at 61 k-points) on 4 vCPUs, summing to 48 s.", "Our DFT code, HSE06 single point with band energies (8 atoms, 75 k-points, bands at 1 k-point): 52 s on 16 vCPUs (AMD EPYC).", "Our DFT code, r²SCAN DFPT Γ-point phonons, permittivity and Born charges with their ground state (8 atoms, 147 k-points, further k-points of its own for the field's response): 71 s on 16 vCPUs (AMD EPYC).", "pydefect, finite-size charge corrections, 43 runs: 2 to 3 s each on 4 vCPUs, summing to 1.7 min.", "Our DFT code, DD-RSH-CAM single point of a supercell, 5 runs (48 atoms, 1 k-point): from 90 s to 12 min (spin-polarised) on 4 vCPUs (Intel Xeon), summing to 21 min.", "Its runs, timed or not, include those on the perfect crystal, and the semilocal search for the defect's structures."]}}